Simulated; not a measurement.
{"material": "P4/nmm LaOF(001) on Fm-3m TaN(100)", "what": "A dielectric film's permittivity, and the inverse capacitance of its ideal interface, calculated in r²SCAN+rVV10", "check_against_measurements": "The interface capacitance from this method failed its check against measurements, so it is only an ideal, abrupt interface's and shouldn't be taken for a real device's. On six measured capacitors it did worse than guessing, being about 60 m²/F too low for two of amorphous Al₂O₃, for which sapphire stood in, and from 7 too low to 9 too high for the others. The permittivities were far better than guessing, but also missed the bars that were set beforehand: the static one through a few crystals with soft modes, and the electronic one narrowly.", "cell": {"method": "Both lattices are from r²SCAN+rVV10 in VASP, and the electrode is strained to fit the film. This is the pair's smallest fit, whose faces needn't be those that would grow. The learned potential PET-MAD, with D3's dispersion, relaxed 32 placings and chose the endings and how the two lie. r²SCAN+rVV10 in our DFT code then relaxed the stack to 0.01 eV/Å, within any symmetry that it nearly had, and with the electrode's last 3 Å held where that potential left it. The DFT runs have no spin. It wasn't searched for unstable modes, and nothing tests whether the two would react.", "film": {"bulk_lattice_lengths_A": [4.059, 4.059, 5.797], "atoms": 120, "thickness_between_outer_atoms_A": 22.7, "plane_at_the_interface_before_relaxing": "5 F"}, "electrode": {"bulk_lattice_lengths_A": [4.389, 4.389, 4.389], "atoms": 80, "thickness_between_outer_atoms_A": 9.5, "plane_at_the_interface_before_relaxing": "8 Ta and 8 N", "strain_in_the_plane": "+3.4% and +3.4%"}, "shortest_distance_across": "2.10 Å, from the electrode's Ta to the film's F"}, "definitions": "The permittivity is along the film's normal. For a film of thickness t, 1/C per area is t/(ε ε₀) plus this one interface's inverse capacitance, and a capacitor's other interface adds its own. t counts from where the film would begin if all its atoms had the density of its middle, and each Å by which that plane is moved into the film adds 11.29/ε m²/F. A negative value only means that the film acts thinner than t. The added oxide thickness is the same quantity in Å of SiO₂. The electrode's imperfect screening is included. A small part of that, the Fermi level's rise within its bands, was worked out from its levels outside the program. Here t counts from 0.92 Å above the electrode's highest atom. Our DFT code's own output counts t from the input's dielectric_boundary, midway between the two sides, and lacks that small part, so it prints another value.", "with_relaxed_ions": {"method": "r²SCAN+rVV10, on 3×3 k-points with 0.15 eV of Gaussian smearing. A charged sheet over the film draws in 3×10¹² electrons per cm², and the values come from a straight line through the potential's change in the film. The ions relax in its field, at 0 K, with the film free along its normal and in shear but clamped in its plane. Constant forces cancel those that the first relaxation left.", "program": "Our DFT code (PAW, 500 eV)", "known_error": "The permittivity was a median of 4% from measurements at room temperature, on 39 crystals, but four of the five measured above 30 came out 18 to 110% too high. The inverse capacitance failed its check, and in trials on about 40 stacks a thicker film, a tighter relaxation or an electrode's finer k-mesh moved it by up to 0.8 m²/F, but for one that then fell into another structure.", "warnings": ["Some of these results are doubtful; see the notes after them."], "errors_from_the_lines_bend_and_any_leak_alone": {"permittivity": 0.5, "inverse_capacitance_m2_per_F": 0.6}, "static_permittivity": 10.7, "inverse_interface_capacitance_m2_per_F": 0.7, "added_oxide_thickness_A": 0.3, "notes_on_the_results": {"warnings": ["The gate stack's results may be inaccurate because the permittivity varies by 4.9% near the middle of the film. Use a thicker film of one material."]}}, "with_frozen_ions": {"method": "r²SCAN+rVV10, on 3×3 k-points with 0.15 eV of Gaussian smearing. A charged sheet over the film draws in 3×10¹² electrons per cm², and the values come from a straight line through the potential's change in the film. The ions are frozen.", "program": "Our DFT code (PAW, 500 eV)", "known_error": "The permittivity was 5% too high on average, against 36 measured crystals. This inverse capacitance wasn't compared with measurements. A k-mesh twice as fine moved it by up to 0.3 m²/F on ten electrodes. VASP repeated it within 0.5 on five of the six stacks that had a value in both codes.", "warnings": ["Some of these results are doubtful; see the notes after them."], "errors_from_the_lines_bend_and_any_leak_alone": {"permittivity": 0.06, "inverse_capacitance_m2_per_F": 0.8}, "electronic_permittivity": 3.15, "inverse_interface_capacitance_m2_per_F": -0.4, "added_oxide_thickness_A": -0.1, "notes_on_the_results": {"warnings": ["The gate stack's results may be inaccurate because the permittivity varies by 1.9% near the middle of the film. Use a thicker film of one material."]}}, "bulk_crystal": {"method": "The dielectric response of the film's bulk crystal in r²SCAN+rVV10, along the film's normal, at 0 K and in a fixed cell", "program": "our DFT code", "known_error": "Against measurements, the electronic value was 5% too high on average (41 crystals). The static one was a median of 5% off (43), but up to 60% too high where a mode is soft, and over three times too high in rutile.", "pressure_at_this_lattice_GPa": 0.3, "static_permittivity": 10.7, "electronic_permittivity": 3.15}, "structure": {"about": "As relaxed above. The first 120 atoms are the film's.", "cell_in_the_plane_A": [[4.059, 8.117], [-8.117, 4.059]], "symbols": "F La O O La F F La O O La F F La O O La F F La O O La F F La O O La F F La O O La F F La O O La F F La O O La F F La O O La F F La O O La F F La O O La F F La O O La F F La O O La F F La O O La F F La O O La F F La O O La F F La O O La F F La O O La F F La O O La F F La O O La F Ta N Ta N Ta N Ta N Ta N Ta N Ta N Ta N Ta N Ta N Ta N Ta N Ta N Ta N Ta N Ta N Ta N Ta N Ta N Ta N Ta N Ta N Ta N Ta N Ta N Ta N Ta N Ta N Ta N Ta N Ta N Ta N Ta N Ta N Ta N Ta N Ta N Ta N Ta N Ta N", "positions_A": "-4.13 4.17 39.32; -4.14 6.20 37.98; -4.14 4.17 36.57; -2.11 6.20 36.85; -2.11 4.17 35.45; -4.14 4.17 33.74; -2.11 6.20 33.86; -4.14 6.20 32.15; -4.14 4.17 30.87; -2.11 6.20 30.91; -2.11 4.17 29.64; -4.14 4.17 27.98; -2.11 6.20 28.00; -4.14 6.20 26.34; -4.14 4.17 25.09; -2.11 6.20 25.10; -2.10 4.17 23.83; -4.14 4.17 22.21; -2.11 6.21 22.22; -4.17 6.19 20.55; -4.14 4.12 19.35; -2.15 6.17 19.40; -2.09 4.22 18.03; -4.10 5.28 16.84; -4.13 8.23 39.32; -4.14 10.26 37.98; -4.14 8.23 36.57; -2.11 10.26 36.85; -2.11 8.23 35.45; -4.14 8.23 33.74; -2.11 10.26 33.86; -4.14 10.26 32.15; -4.14 8.23 30.87; -2.11 10.26 30.91; -2.11 8.23 29.64; -4.14 8.23 27.98; -2.11 10.26 28.00; -4.14 10.26 26.34; -4.14 8.23 25.08; -2.11 10.26 25.10; -2.12 8.23 23.83; -4.15 8.24 22.16; -2.12 10.26 22.21; -4.16 10.28 20.49; -4.19 8.22 19.24; -2.12 10.24 19.36; -2.16 8.13 18.08; -1.99 10.01 16.66; -8.19 4.17 39.32; -0.08 2.14 37.98; -0.08 0.11 36.57; -6.17 6.20 36.85; -6.17 4.17 35.45; -0.08 0.11 33.74; -6.17 6.20 33.86; -0.08 2.14 32.15; -0.08 0.11 30.87; -6.17 6.20 30.91; -6.17 4.17 29.64; -0.08 0.11 27.98; -6.17 6.20 28.00; -0.08 2.14 26.34; -0.08 0.11 25.08; -6.17 6.20 25.08; -6.17 4.16 23.83; -0.08 0.11 22.14; -6.18 6.19 22.17; -0.05 2.14 20.51; -8.17 4.17 19.15; -6.16 6.18 19.19; -6.04 4.07 18.02; -0.08 3.30 16.82; -0.07 4.17 39.32; -0.08 6.20 37.98; -0.08 4.17 36.57; 1.95 6.20 36.85; 1.95 4.17 35.45; -0.08 4.17 33.74; 1.95 6.20 33.86; -0.08 6.20 32.15; -0.08 4.17 30.87; 1.95 6.20 30.91; 1.95 4.17 29.64; -0.08 4.17 27.98; 1.95 6.20 28.00; -0.08 6.20 26.34; -0.08 4.17 25.09; 1.95 6.20 25.08; 1.95 4.17 23.83; -0.07 4.17 22.20; 1.95 6.21 22.15; -0.07 6.22 20.55; -0.06 4.21 19.36; 1.94 6.24 19.16; 1.89 4.18 18.03; -0.92 6.29 16.87; -0.07 8.23 39.32; -0.08 10.26 37.98; -0.08 8.23 36.57; -2.11 2.14 36.85; 1.95 8.23 35.45; -0.08 8.23 33.74; -2.11 2.14 33.86; -0.08 10.26 32.15; -0.08 8.23 30.87; -2.11 2.14 30.91; 1.95 8.23 29.64; -0.08 8.23 27.98; -2.11 2.14 28.00; -0.08 10.26 26.35; -0.08 8.23 25.08; -2.11 2.14 25.10; 1.95 8.23 23.83; -0.08 8.23 22.19; -2.09 2.14 22.20; -4.14 2.13 20.58; -0.08 8.25 19.26; -2.07 2.16 19.34; 1.93 8.37 18.04; -3.23 2.34 16.82; -1.04 6.37 6.33; 0.98 5.36 6.00; 0.98 5.38 8.23; -1.05 6.40 8.41; -1.05 6.20 10.55; 1.09 5.44 10.46; 0.80 5.30 12.72; -1.06 6.58 12.65; -1.21 6.49 14.76; 0.85 5.30 14.73; -3.07 2.31 6.33; -1.04 1.30 6.00; -1.05 1.32 8.23; -3.07 2.34 8.41; -3.09 2.09 10.56; -0.94 1.39 10.52; -1.08 1.31 12.72; -3.10 2.52 12.64; -2.94 2.22 14.71; -1.06 1.13 15.47; -0.03 3.33 6.33; -6.12 6.38 6.00; -6.12 6.39 8.23; -0.03 3.36 8.41; -0.14 3.56 10.52; -6.19 6.60 10.44; -6.02 6.24 12.62; 0.07 3.19 12.61; -0.15 3.20 14.73; -6.12 6.38 14.90; -5.10 8.40 6.33; -3.07 7.39 6.00; -3.08 7.41 8.23; -5.10 8.43 8.41; -4.94 8.55 10.55; -3.07 7.28 10.54; -3.05 7.47 12.75; -5.35 8.39 12.63; -4.86 8.30 14.70; -3.13 7.54 15.48; 2.00 7.39 6.33; -4.09 10.43 6.00; -4.09 10.45 8.23; 2.00 7.42 8.41; 1.86 7.59 10.54; -4.18 10.69 10.40; -4.05 10.26 12.56; 2.02 7.17 12.60; 2.12 7.55 14.62; -4.09 10.44 14.80; -7.13 4.34 6.33; -5.10 3.33 6.00; -5.11 3.35 8.23; -7.13 4.37 8.41; -6.97 4.47 10.51; -5.10 3.19 10.46; -5.13 3.58 12.65; -7.22 4.26 12.60; -7.35 4.52 14.67; -5.00 3.42 14.68; -4.09 5.36 6.33; -2.06 4.35 6.00; -2.06 4.36 8.23; -4.09 5.39 8.41; -4.30 5.33 10.54; -2.27 4.28 10.43; -1.86 4.44 12.62; -3.87 5.41 12.62; -4.01 5.51 14.72; -2.04 4.39 14.87; -2.06 9.42 6.33; -0.03 8.41 6.00; -0.03 8.42 8.23; -2.06 9.45 8.41; -2.30 9.41 10.55; -0.29 8.35 10.41; 0.17 8.49 12.57; -1.86 9.51 12.61; -2.15 9.39 14.65; 0.04 8.43 14.83"}, "notes_on_the_results": {"warnings": ["At the interface, 1 F of the film's atoms lost at least half of their bonds within it."]}, "run_times": ["structure search with the learned potential PET-MAD and D3 (200 atoms): 578 s on 16 vCPUs (AMD EPYC).", "r²SCAN+rVV10 relaxation of the stack in our DFT code (200 atoms): 2,502 s on 32 vCPUs (AMD EPYC).", "r²SCAN+rVV10 gating of the stack with frozen ions in our DFT code (200 atoms): 1,163 s on 32 vCPUs (AMD EPYC).", "r²SCAN+rVV10 gating of the stack with relaxed ions in our DFT code (200 atoms): 4,743 s on 60 vCPUs (Intel Xeon).", "r²SCAN+rVV10 dielectric response of the bulk crystal in our DFT code (6 atoms): 29 s on 16 vCPUs (AMD EPYC)."]}